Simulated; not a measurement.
{"formula": "Ba2SrSi6O12N2", "space_group": "P-3", "property": "Bader charges", "method": {"name": "r²SCAN, with Bader's analysis of the density", "program": "our DFT code", "known_error": "In our tests on over 100 crystals, our DFT code's and VASP's mean charges of an element differed by 0.01 e in the median, and by about 0.3 e at most, in perchlorates, where our DFT code's match a calculation with all the electrons."}, "notes": ["Sites are numbered by element in the order of the structure's list, and are given only where an element's atoms differ by 0.05 e or more.", "A Bader charge is not an oxidation state: in a salt it's usually smaller, and in an alloy it also counts how the atoms share the space.", "Our own script averages the atoms' charges, and gives any maximum of the density on a bond between two like atoms of a non-metal or metalloid to those atoms.", "The remaining notes are on the crystal's structure and ground state.", "The gap in r²SCAN is typically 20 to 30% too narrow, by our tests."], "values": {"mean_charges_e": {"Ba": 1.67, "Sr": 1.7, "Si": 3.29, "O": -1.66, "N": -2.42}, "charges_of_unlike_sites_e": {"O1": -1.7, "O2": -1.63}, "mean_basin_volumes_Å3": {"Ba": 24.4, "Sr": 18.3, "Si": 2.9, "O": 16.4, "N": 15.1}}, "structure": {"cell": {"a": 7.452, "c": 6.468}, "sites": [["Ba", "2d", "1/3", "2/3", 0.1065], ["Sr", "1a", 0, 0, 0], ["Si", "6g", 0.172, 0.4029, 0.6171], ["O", "6g", 0.0203, 0.324, 0.412], ["O", "6g", 0.0579, 0.3436, 0.8343], ["N", "2d", "1/3", "2/3", 0.5844]], "relaxed_in": "r²SCAN", "starting_structure": "a calculated one from the Open Quantum Materials Database"}, "ground_state": {"method": "r²SCAN", "program": "our DFT code", "energy_above_hull_meV_per_atom": 0, "magnetic_order": "none"}, "run_times": {"this_property": ["Our DFT code, r²SCAN single point with Bader charges (23 atoms, 150 k-points): 8 s on 16 vCPUs (AMD EPYC)."]}}